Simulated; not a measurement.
{"formula": "Bi2Se3", "space_group": "R-3m", "property": "a dopant's or impurity's charge states, levels and formation energy", "of": {"defect": "interstitial Pd"}, "series": ["Guests between the atoms in Bi2Se3 (R-3m)", "Pd between the atoms in different crystals"], "results": {"r²SCAN+rVV10": {"method": {"name": "r²SCAN+rVV10 supercell at one k-point, searched from several starting structures in PBEsol, corrected for its size, and set against HSE06's band edges, with the energies of the states that are stable or nearly so from a larger supercell of 95 atoms at four k-points", "program": "VASP 6.6.1 for the supercells and the alignment of the band edges, and our DFT code for the host's permittivities, gap in HSE06 and competing phases, with our own scripts for the search, the relaxations and the size correction", "known_error": "As it's run here, against 10 measured levels of interstitials (all in Si or Ge), this method was 0.08 eV off on average, or 7% of the gap (18% at worst), where guessing mid-gap is 27% off. Any that it didn't find in the gap (2) count as at its edge. That passed our mark. As it's run here, against 33 measured levels of 4d and 5d metals on a site (21 in Si or Ge), this method was 0.18 eV off on average, or 14% of the gap (35% at worst), and mostly too high, where guessing mid-gap is 26% off. Any that it didn't find in the gap (5) count as at its edge. That passed our mark. For impurities of all sorts it missed our pass mark in Ge, since it lacked over a fifth of the levels and it often mistook the change from one guest to another: 29 levels were 24% of the gap off on average, and mostly too high. The tests of the method as it's run here weren't blind: the calculation, and our rules for which values count, were refined after results on those cases had been seen, though nothing was fitted to them. Formation energies were checked only for 8 interstitial 3d metals in Si, and were 0.43 eV (16%) from measured ones on average, and mostly too low.", "formation_energies": "They are VASP's, all lowered by 0.02 eV, which is our DFT code's difference from it on single points at a charge of +1, each with its own elements. That is because VASP's PAW files here are lighter."}, "values": {"host_band_gap_in_HSE06_eV": 0.81, "stable_charges": [2, 1, 0], "further_charges_may_be_stable": true, "transition_levels": [{"charges": "+2/+1", "above_valence_band_eV": 0.23, "below_conduction_band_eV": 0.58}, {"charges": "+1/0", "above_valence_band_eV": 0.45, "below_conduction_band_eV": 0.36}], "formation_energy_with_fermi_level_at_valence_band_top_eV": {"+3": 0.27, "+2": 0.27, "+1": 0.5, "0": 0.95}, "formation_energy_with_fermi_level_in_mid_gap_eV": 0.9, "growth_for_these_energies": {"favours_the_defect": "most", "chemical_potentials_from_elements_at_0_K_eV": {"Pd": -0.36}, "in_equilibrium_with": ["solid PdSe from the Materials Project", "solid BiPdSe from the Materials Project"]}, "unpaired_electrons": {"+2": null, "+1": 1, "0": 0}, "capture_of_a_carrier": {"check_of_the_relaxation_energy": {"method": "r²SCAN+rVV10 in VASP, on its own structures, corrected for each cell's size", "in_the_first_supercell_at_one_k_point_eV": 0.5, "in_95_atoms_with_four_k_points_eV": 0.5, "doubt": "With the atoms held in the first supercell, that method's carrier may be mixed with its band, so that value isn't settled."}, "charge_before": 0, "captures": "hole", "zero_phonon_line_eV": 0.45, "relaxation_energy_eV": null, "mean_phonon_energy_meV": null, "huang_rhys_factor": null, "classical_barrier_to_nonradiative_capture_eV": null, "emission_peak_if_radiative_eV": null, "emission_width_at_300_K_eV": null}}, "bader_charges": {"method": "Bader's partition of r²SCAN+rVV10's density in our DFT code, on VASP's structures and spins, in units of e. They are usually much smaller than formal charges.", "by_the_cell's_charge": {"+2": {"guest": 0.33, "nearest_neighbours": [{"element": "Bi", "count": 2, "mean_charge": 1.14, "in_the_perfect_crystal": 1.11}, {"element": "Se", "count": 6, "mean_charge": -0.61, "in_the_perfect_crystal": -0.66}]}, "+1": {"guest": 0.22, "nearest_neighbours": [{"element": "Bi", "count": 2, "mean_charge": 1.12, "in_the_perfect_crystal": 1.11}, {"element": "Se", "count": 6, "mean_charge": -0.63, "in_the_perfect_crystal": -0.66}]}, "0": {"guest": -0.09, "nearest_neighbours": [{"element": "Bi", "count": 3, "mean_charge": 1.07, "in_the_perfect_crystal": 1.11}, {"element": "Se", "count": 4, "mean_charge": -0.62, "in_the_perfect_crystal": -0.66}]}}}, "second_code": {"method": "Our DFT code repeated the stable states in r²SCAN+rVV10 as single points on VASP's structures and spins, with its own PAW files and its own energies of the elements. It then searched each for a lower electronic state, with the spin free and the atoms held. The structures, the band edges, any change in a larger supercell and any hydrogen-like estimate are taken from the first calculation, so those aren't checked.", "levels_above_valence_band": {"(+2/+1)": {"VASP_eV": 0.23, "dft_eV": 0.23, "difference_as_percent_of_the_gap": -0.1}, "(+1/0)": {"VASP_eV": 0.45, "dft_eV": 0.45, "difference_as_percent_of_the_gap": -0.2}}, "formation_energy_from_the_elements_in_mid_gap": {"VASP_eV": 0.56, "dft_eV": 0.54, "difference_as_percent": -4.3}, "search_by_charge": {"+2": "It found no state more than 0.05 eV lower.", "+1": "It found no state more than 0.05 eV lower.", "0": "It found no state more than 0.05 eV lower."}}, "g0w0": {"method": "Our DFT code ran G₀W₀ from r²SCAN, without spin–orbit coupling, on the host's own cell, with a k-mesh of 7×7×3, and on the defect's closed shells, with the supercell's 50 sites and one k-point. A closed shell's quasiparticle gives the level with the atoms held, and our own code corrects that for the cell's size, taking its charge as a point. VASP's energy of the relaxation that follows is added where an electron leaves, and subtracted where one arrives. A level that takes several electrons at once is the mean of its steps. These levels weren't converged in the cell's size or checked against measurements, and a d or f level can depend strongly on the functional from which G₀W₀ starts.", "host's_gap_eV": 0.81, "levels": {"(+1/0)": {"r²SCAN+rVV10's_level_as_percent_of_HSE06's_gap": 56, "G₀W₀'s_level_above_its_valence_band_eV": 0.37, "as_percent_of_its_gap": 45, "steps": [{"from_charge": 0, "to_charge": 1, "G₀W₀'s_level_with_the_atoms_held_eV": -0.14, "r²SCAN+rVV10's_relaxation_energy_eV": 0.5, "change_in_a_larger_supercell_eV": 0.01, "doubt": "With the atoms held in the first supercell, the carrier may be mixed with its band, so this relaxation energy isn't settled, and the level is less sure."}]}}}}, "HSE06": {"method": {"name": "HSE06 supercell at one k-point, with the atoms relaxed from where r²SCAN+rVV10 left them after a search in PBEsol, and corrected for its size, with r²SCAN+rVV10's changes of energy in a larger supercell of 95 atoms at four k-points", "program": "Our DFT code, after the semilocal runs in VASP 6.6.1, with our own scripts for the search, the relaxations and the size correction", "known_error": "As it's run here, against 9 measured levels of interstitials (all in Si or Ge), this method was 0.13 eV off on average, or 12% of the gap (28% at worst), where guessing mid-gap is 26% off. Any that it didn't find in the gap (2) count as at its edge. That missed our pass mark, since it lacked over a fifth of the levels. It gave no value for 1 more. As it's run here, against 33 measured levels of 4d and 5d metals on a site (21 in Si or Ge), this method was 0.12 eV off on average, or 10% of the gap (32% at worst), and mostly too high, where guessing mid-gap is 26% off. Any that it didn't find in the gap (6) count as at its edge. That passed our mark. For impurities of all sorts it missed our pass mark in Ge, since it lacked over a fifth of the levels and it often mistook the change from one guest to another: 30 levels were 24% of the gap off on average, and mostly too high. The tests of the method as it's run here weren't blind: the calculation, and our rules for which values count, were refined after results on those cases had been seen, though nothing was fitted to them."}, "values": {"host_band_gap_eV": 0.84, "stable_charges": [3, 2, 1, 0], "further_charges_may_be_stable": true, "transition_levels": [{"charges": "+3/+2", "above_valence_band_eV": 0.03, "below_conduction_band_eV": 0.81}, {"charges": "+2/+1", "above_valence_band_eV": 0.19, "below_conduction_band_eV": 0.64}, {"charges": "+1/0", "above_valence_band_eV": 0.49, "below_conduction_band_eV": 0.35}], "capture_of_a_carrier": {"check_of_the_relaxation_energy": {"method": "r²SCAN+rVV10 in VASP, on its own structures, corrected for each cell's size", "in_the_first_supercell_at_one_k_point_eV": 0.5, "in_95_atoms_with_four_k_points_eV": 0.5, "doubt": "With the atoms held in the first supercell, that method's carrier may be mixed with its band, so that value isn't settled."}, "charge_before": 0, "captures": "hole", "zero_phonon_line_eV": 0.49, "relaxation_energy_eV": 0.61, "mean_phonon_energy_meV": null, "huang_rhys_factor": null, "classical_barrier_to_nonradiative_capture_eV": null, "emission_peak_if_radiative_eV": null, "emission_width_at_300_K_eV": null}}}, "DD-RSH-CAM": {"method": {"name": "DD-RSH-CAM supercell at one k-point, with the atoms relaxed from where r²SCAN+rVV10 left them after a search in PBEsol, and corrected for its size, with r²SCAN+rVV10's changes of energy in a larger supercell of 95 atoms at four k-points", "program": "Our DFT code, after the semilocal runs in VASP 6.6.1, with our own scripts for the search, the relaxations and the size correction", "known_error": "As it's run here, against 9 measured levels of interstitials (all in Si or Ge), this method was 0.23 eV off on average, or 20% of the gap (54% at worst), and mostly too high, where guessing mid-gap is 26% off. Any that it didn't find in the gap (2) count as at its edge. That missed our pass mark, since it lacked over a fifth of the levels. It gave no value for 1 more. As it's run here, against 31 measured levels of 4d and 5d metals on a site (21 in Si or Ge), this method was 0.17 eV off on average, or 13% of the gap (32% at worst), and mostly too high, where guessing mid-gap is 25% off. Any that it didn't find in the gap (6) count as at its edge. That passed our mark. It gave no value for 2 more. For impurities of all sorts it missed our pass mark in Ge, since it lacked over a fifth of the levels and it often mistook the change from one guest to another: 30 levels were 23% of the gap off on average, and mostly too high. The tests of the method as it's run here weren't blind: the calculation, and our rules for which values count, were refined after results on those cases had been seen, though nothing was fitted to them."}, "values": {"host_band_gap_eV": 0.75, "stable_charges": [2, 1, 0], "further_charges_may_be_stable": true, "transition_levels": [{"charges": "+2/+1", "above_valence_band_eV": 0.09, "below_conduction_band_eV": 0.66}, {"charges": "+1/0", "above_valence_band_eV": 0.56, "below_conduction_band_eV": 0.18}], "capture_of_a_carrier": {"check_of_the_relaxation_energy": {"method": "r²SCAN+rVV10 in VASP, on its own structures, corrected for each cell's size", "in_the_first_supercell_at_one_k_point_eV": 0.5, "in_95_atoms_with_four_k_points_eV": 0.5, "doubt": "With the atoms held in the first supercell, that method's carrier may be mixed with its band, so that value isn't settled."}, "charge_before": 0, "captures": "hole", "zero_phonon_line_eV": 0.56, "relaxation_energy_eV": 0.72, "mean_phonon_energy_meV": null, "huang_rhys_factor": null, "classical_barrier_to_nonradiative_capture_eV": null, "emission_peak_if_radiative_eV": null, "emission_width_at_300_K_eV": null}}}}, "agreement": "The functionals r²SCAN+rVV10, HSE06 and DD-RSH-CAM agree that this defect can turn positive (a donor level), but not on its charges: in r²SCAN+rVV10 and DD-RSH-CAM it is stable at a charge of +2, +1 and 0; in HSE06 at +3, +2, +1 and 0. A level counts here however deep it is, and needn't dope the crystal. Further charges may be stable in each. Of the levels that can be compared, (+1/0) differs most: r²SCAN+rVV10, HSE06 and DD-RSH-CAM put it 56%, 58% and 75% of the way up their gaps, and differ by 19% of the gap. These results aren't independent: the hybrids start from r²SCAN+rVV10's structures and spins, or from each other's, and try no other charge, and r²SCAN+rVV10 takes HSE06's band edges.", "formation_energy_from_the_elements_in_mid_gap": {"about": "The guest comes from its element at 0 K, and any atom that it replaces returns to its own, so no compound limits their chemical potentials. The Fermi level is in the middle of HSE06's gap, and each method has its own lowest charge there. The elements have r²SCAN's structures and magnetic orders in each method, but for weak moments and moves worth under 0.05 eV, and any change that r²SCAN found in a larger supercell is added in each. Unless it's noted otherwise, the r²SCAN and rev-vdW-DF2 values are VASP's, shifted by our DFT code's difference from it on single points in r²SCAN. The HSE06 value comes from the same code and supercells as its levels, with no dispersion forces. The rev-vdW-DF2 value comes from single points in VASP on r²SCAN's structures and spins, at each charge within 0.5 eV of the lowest in r²SCAN. HSE06's and rev-vdW-DF2's formation energies haven't been checked against measurements. HSE06's value rests on elemental Pd, and a hybrid is poorly suited to a metal with partly filled d bands.", "r²SCAN+rVV10": {"program": "VASP, shifted towards our DFT code", "charge": 1, "energy_eV": 0.54}, "HSE06": {"program": "our DFT code", "charge": 1, "energy_eV": 0.16, "by_charge_with_fermi_level_at_valence_band_top_eV": {"+3": -0.48, "+2": -0.46, "+1": -0.26, "0": 0.23}}, "rev-vdW-DF2": {"program": "VASP, shifted towards our DFT code", "charge": 1, "energy_eV": 0.46}, "agreement": {"on_the_sign": "they agree", "spread_eV": 0.38, "spread_as_percent_of_the_mean_size": 98}}, "explaining_quantities": {"about": "These are for the first supercell, and the charges that came out stable, except those whose energy is only an estimate. Each functional relaxes from the last one's structure, and stops once it's predicted to gain under 8 meV more (16 in r²SCAN, after its first step), so distances may be a few hundredths of an Å off its own minimum, or still the last one's. One k-point can split bonds that should be equal, by as much as 6% for a soft centre in a narrow gap, and so a splitting of that size doesn't show a real distortion. A guest's move off its site may be false too. Orbitals are Kohn–Sham ones at the supercell's one k-point, which misses the band edges, and count from that functional's own valence-band top with no correction for the cell's charge, so they aren't transition levels. The nearest atoms needn't all be bonded.", "host_band_edges_on_r²SCAN+rVV10's_structure_with_the_mean_potentials_aligned": {"r²SCAN+rVV10": {"valence_band_top_eV": 0.0, "conduction_band_bottom_eV": 0.59}, "HSE06": {"valence_band_top_eV": -0.17, "conduction_band_bottom_eV": 0.64}}, "host_static_permittivity_in_r²SCAN_principal_values": [14.5, 81.7, 81.7], "r²SCAN+rVV10": {"moments_and_shares": "within VASP's atomic spheres", "by_charge": {"+2": {"is_settled": false, "nearest_atoms_Å": {"Se": [2.67, 2.67, 2.68, 2.68, 2.69, 2.69], "Bi": [3.22, 3.22]}, "largest_move_of_a_host_atom_Å": 0.26, "the_cell's_moment_μB": 2, "moment_on_the_guest_μB": 0.73, "highest_filled_orbital": {"eV": -0.1, "percent_on_the_guest": 25}, "lowest_empty_orbital": {"eV": 0.35, "percent_on_the_guest": 38}}, "+1": {"nearest_atoms_Å": {"Se": [2.67, 2.67, 2.69, 2.69, 2.78, 2.78], "Bi": [3.14, 3.14]}, "largest_move_of_a_host_atom_Å": 0.19, "the_cell's_moment_μB": 1, "moment_on_the_guest_μB": 0.45, "highest_filled_orbital": {"eV": 0.2, "percent_on_the_guest": 43}, "lowest_empty_orbital": {"eV": 0.54, "percent_on_the_guest": 46}}, "0": {"nearest_atoms_Å": {"Se": [2.56, 2.58, 2.59, 2.62], "Bi": [2.89, 2.93, 2.96]}, "largest_move_of_a_host_atom_Å": 0.22, "the_cell's_moment_μB": 0, "highest_filled_orbital": {"eV": -0.13, "percent_on_the_guest": 27}, "lowest_empty_orbital": {"eV": 1.08, "percent_on_the_guest": 2}}}}, "HSE06": {"moments_and_shares": "Hirshfeld's and Voronoi's, in our DFT code", "by_charge": {"+3": {"nearest_atoms_Å": {"Se": [2.55, 2.55, 2.58, 2.58, 2.71, 2.71]}, "largest_move_of_a_host_atom_Å": 0.31, "the_cell's_moment_μB": 1, "moment_on_the_guest_μB": 0.32, "highest_filled_orbital": {"eV": -0.12, "percent_on_the_guest": 13}, "lowest_empty_orbital": {"eV": 0.59, "percent_on_the_guest": 24}}, "+2": {"nearest_atoms_Å": {"Se": [2.68, 2.68, 2.68, 2.68, 2.69, 2.69], "Bi": [3.22, 3.22]}, "largest_move_of_a_host_atom_Å": 0.26, "the_cell's_moment_μB": 2, "moment_on_the_guest_μB": 0.79, "highest_filled_orbital": {"eV": -0.16, "percent_on_the_guest": 12}, "lowest_empty_orbital": {"eV": 0.74, "percent_on_the_guest": 28}}, "+1": {"nearest_atoms_Å": {"Se": [2.68, 2.68, 2.7, 2.7, 2.81, 2.81], "Bi": [3.14, 3.14]}, "largest_move_of_a_host_atom_Å": 0.18, "the_cell's_moment_μB": 1, "moment_on_the_guest_μB": 0.52, "highest_filled_orbital": {"eV": 0.06, "percent_on_the_guest": 24}, "lowest_empty_orbital": {"eV": 1.12, "percent_on_the_guest": 38}}, "0": {"nearest_atoms_Å": {"Se": [2.55, 2.58, 2.59, 2.64], "Bi": [2.88, 2.93, 2.96]}, "largest_move_of_a_host_atom_Å": 0.21, "the_cell's_moment_μB": 0, "highest_filled_orbital": {"eV": -0.17, "percent_on_the_guest": 14}, "lowest_empty_orbital": {"eV": 1.35, "percent_on_the_guest": 1}}}}, "DD-RSH-CAM": {"moments_and_shares": "Hirshfeld's and Voronoi's, in our DFT code", "by_charge": {"+2": {"nearest_atoms_Å": {"Se": [2.69, 2.69, 2.69, 2.69, 2.7, 2.7], "Bi": [3.24, 3.24]}, "largest_move_of_a_host_atom_Å": 0.28, "the_cell's_moment_μB": 2, "moment_on_the_guest_μB": 0.89, "highest_filled_orbital": {"eV": -0.3, "percent_on_the_guest": 6}, "lowest_empty_orbital": {"eV": 0.75, "percent_on_the_guest": 29}}, "+1": {"nearest_atoms_Å": {"Se": [2.69, 2.69, 2.71, 2.71, 2.82, 2.82], "Bi": [3.15, 3.15]}, "largest_move_of_a_host_atom_Å": 0.2, "the_cell's_moment_μB": 1, "moment_on_the_guest_μB": 0.61, "highest_filled_orbital": {"eV": -0.09, "percent_on_the_guest": 19}, "lowest_empty_orbital": {"eV": 1.27, "percent_on_the_guest": 28}}, "0": {"nearest_atoms_Å": {"Se": [2.55, 2.58, 2.59, 2.64], "Bi": [2.89, 2.93, 2.96]}, "largest_move_of_a_host_atom_Å": 0.21, "the_cell's_moment_μB": 0, "highest_filled_orbital": {"eV": -0.23, "percent_on_the_guest": 11}, "lowest_empty_orbital": {"eV": 1.25, "percent_on_the_guest": 1}}}}}, "structure": {"host": {"relaxed_in": "r²SCAN+rVV10", "relaxed_by": "our DFT code", "cell": {"a": 4.145, "c": 29.28}, "sites": [["Bi", "6c", 0, 0, 0.3994], ["Se", "3a", 0, 0, 0], ["Se", "6c", 0, 0, 0.2143]], "starting_structure": "a measured one from the Crystallography Open Database"}, "defect_in_r²SCAN+rVV10": {"supercell_vectors_Å": [[-10.362, 3.589, 0.0], [-4.145, -4.786, -9.76], [-6.217, -5.982, 9.76]], "the_16_nearest_atoms_from_the_guest_by_charge_Å": {"+2, not settled": [["Se", -1.97, 1.1, 1.43], ["Se", 1.97, -1.11, -1.43], ["Se", 1.97, 1.11, 1.43], ["Se", -1.97, -1.11, -1.43], ["Se", -0.03, 2.28, -1.42], ["Se", 0.03, -2.29, 1.42], ["Bi", -0.01, -0.01, -3.22], ["Bi", 0.01, 0.0, 3.22], ["Se", 4.16, 2.37, -1.36], ["Se", -4.16, -2.38, 1.36], ["Se", -0.03, 4.8, 1.36], ["Se", 0.03, -4.81, -1.36], ["Se", -4.17, 2.43, -1.39], ["Se", 4.17, -2.44, 1.39], ["Bi", 2.13, 3.56, -2.89], ["Bi", -2.13, -3.57, 2.89]], "+1": [["Se", 0.01, -2.29, 1.38], ["Se", -0.01, 2.29, -1.38], ["Se", 1.99, 1.14, 1.41], ["Se", -1.99, -1.14, -1.41], ["Se", -2.04, 1.18, 1.46], ["Se", 2.04, -1.18, -1.47], ["Bi", -0.01, 0.02, 3.14], ["Bi", 0.01, -0.02, -3.14], ["Se", -0.02, 4.79, 1.37], ["Se", 0.02, -4.79, -1.38], ["Se", 4.16, 2.39, -1.37], ["Se", -4.16, -2.4, 1.36], ["Se", -4.16, 2.42, -1.39], ["Se", 4.16, -2.42, 1.38], ["Bi", 2.12, 3.56, -2.89], ["Bi", -2.12, -3.56, 2.89]], "0": [["Se", -2.21, 1.27, -0.19], ["Se", 2.25, 1.25, -0.18], ["Se", 0.03, -2.58, -0.2], ["Se", 0.02, -0.05, 2.62], ["Bi", 0.02, 2.32, -1.72], ["Bi", -2.02, -1.21, -1.74], ["Bi", 2.06, -1.22, -1.74], ["Se", 0.02, -0.04, -3.78], ["Bi", 0.03, 2.4, 4.12], ["Se", 0.04, 4.76, -0.23], ["Se", -4.12, -2.42, -0.24], ["Bi", 2.14, -1.25, 4.1], ["Bi", -2.1, -1.27, 4.12], ["Se", -2.04, 3.56, 2.53], ["Se", 2.09, 3.54, 2.53], ["Se", 4.19, -2.41, -0.27]]}}}, "notes": {"on all the methods": ["Charges from +4 to 0 were calculated, in a supercell of 50 atoms whose images lie 11.0 Å apart. There, at one mean-value k-point, away from Γ, VASP relaxed 151 defect structures with PBEsol, and then, with r²SCAN+rVV10, the best at each charge that the defect held. A relaxation stops, often at its first step in the second functional, once it is predicted to gain under 4 meV more in the first or 8 meV in the second (16 after its first step), and that gain is counted. One that runs out of steps may have up to 50 meV left. The size correction (after Kumagai and Oba) uses a static permittivity of 15 to 82 by axis. Of the structures in PBEsol, 120 began from random places, at charges of +4, +3, +2, +1 and 0, and seven of these came to no usable end. An earlier best structure at each such charge was also relaxed further in PBEsol, towards a tolerance of 0.2 meV. Where PBEsol left other forms near the best there, the lowest few were relaxed in r²SCAN+rVV10 too. Last, three in PBEsol began from the best structure of a nearby charge. That stage found no clearly lower state that is counted. Since the first supercell's size can decide between close structures, one more of them, at a charge of 0, was relaxed in r²SCAN+rVV10 in a larger one too. No clearly lower state came of that.", "Only its likeliest places and some random ones were calculated, so a lower one may have been missed.", "A guest that takes a host atom's site, and leaves that atom between the others, can count as this defect too, but the search often misses such forms. The values aren't compared with those of the two as separate defects, which may cost less.", "Only the nearest neighbours are listed, so longer bonds may be left out.", "Every value leaves out spin–orbit coupling, which in r²SCAN+rVV10 narrows the host's gap by 0.55 eV (91%).", "The host was relaxed with its symmetry kept. On a coarser k-mesh that both codes took, VASP's gap with the supercell's PAW files differs from our DFT code's in HSE06 by +0.001 eV (+0.1%), and in DD-RSH-CAM by +0.022 eV (+3.0%).", "DD-RSH-CAM's share of exact exchange comes from the electronic permittivity in r²SCAN, and wasn't made self-consistent. Fitted to the screening in the random-phase approximation on r²SCAN's bands, its inverse range is 1.19 Å⁻¹.", "Spin–orbit coupling closes the host's gap in r²SCAN, or nearly does, and may invert its bands, so that gap's change may understate how far the edges move.", "The search can still miss a lower structure. In 91 settled defects of a random sample, twelve further random starting structures at each charge that they held lowered the least energy at some Fermi level by over 0.1 eV in 11, in r²SCAN's first supercell. The median of those falls was 0.4 eV (17% of the gap), and the largest 1.9 eV. Counting unstable charges too, 27 of 424 states fell by over 0.1 eV. This record's search had one more round than was tested there, and how often that still misses a structure wasn't measured.", "To scale any error here, 0.1 eV is 12% of this crystal's gap in HSE06. The tests and other runs of ours that the methods' notes cite mostly used earlier builds of the programs."], "on r²SCAN+rVV10": ["Aligned by the mean electrostatic potential, HSE06's valence-band top lies 0.17 eV below r²SCAN+rVV10's, and its conduction-band bottom 0.05 eV above r²SCAN+rVV10's, whose gap is 0.59 eV with the supercell's settings. Unless it is said below, a deep level stays put while those edges move, so its depth changes by that edge's shift.", "With r²SCAN+rVV10, VASP also relaxed the states that are stable or nearly so in a larger supercell, of 95 atoms whose images lie 14.3 Å apart, and corrected them likewise. That changed their energies by +0.57 eV at +4, +0.33 eV at +3, +0.17 eV at +2, +0.01 eV at +1 and +0.01 eV at 0. In that cell they and the perfect crystal were last relaxed with four k-points in place of one, which by itself changed their energies by up to 0.05 eV. The results include those changes, while the structures and the relaxation that follows a capture are the first cell's. Any other charge takes the change of the nearest one that was repeated. Counting from the valence-band top, the first cell alone gave (+4/+3) at 0.10 eV; (+3/+2) at 0.15 eV; (+2/+1) at 0.39 eV; (+1/0) at 0.45 eV. A still larger cell might move (+2/+1) by up to as much again, either way.", "At a charge of +2, with two unpaired electrons and 45% of the atoms' spin on one Pd, it has 6 Se at 2.68 Å and 2 Bi at 3.22 Å. At a charge of +1, with one unpaired electron and 52% of the atoms' spin on one Pd, it has 6 Se at 2.67 to 2.78 Å and 2 Bi at 3.14 Å. At a charge of 0, it has 4 Se at 2.56 to 2.62 Å and 3 Bi at 2.89 to 2.96 Å.", "From its element at 0 K, whatever else that would form, it costs 0.36 eV less.", "At a charge of 0 the defect can capture a hole from the valence-band top, which frees 0.45 eV. The atoms then rearrange, by 27.8 amu^½ Å in mass-weighted distance. An atom moves by 1.5 Å or more, even to the nearest copy of the final structure. Any error in HSE06's gap passes into these energies. With the atoms held, the captured hole's level lies near its band as the supercell's own run has that, which needn't be at the edge from which these energies count. So it may be mixed with that band's states, which would weaken the forces, and the relaxation energy, the phonons' energy, the Huang–Rhys factor, the barrier and any emission aren't settled. One pair of parabolas doesn't describe so long a move, so the phonons' energy, the Huang–Rhys factor and the barrier can't be trusted. This isn't the light of a transition within Pd's own d or f shells, which wasn't calculated. In our tests of an earlier version of this method in GaN, emission peaks were 0.15 to 0.9 eV too low, or 4 to 26% of its gap.", "Where Pd has a partly filled d or f shell, its levels are less sure, since r²SCAN misplaces such a shell. The spin isn't settled, since in the first supercell, with no unpaired electrons the charge of +2 lies only about 0.05 eV higher than with two. No run was made at a negative charge, since the search stops where PBEsol shows no level of the defect's own for more electrons, so such a state isn't ruled out. That near the valence-band top, and at so high a charge, (+2/+1) may not lie in the gap at all, given the error of the correction for the cell's size. No sure result came of the search for a distortion that traps an electron at a charge of +4, so a lower state at a charge of +3 may have been missed.", "These numbers aren't settled, and are only for information. With the Fermi level at the valence-band top, the formation energy came out at 0.41 eV at a charge of +4.", "The charge +1 is stable by only 0.11 eV, which is within this method's error, so it may not be stable at all.", "The chemical potentials rest on energies at 0 K in r²SCAN+rVV10, by our DFT code, of the elements, the host and any competing phases, each relaxed within its symmetry and searched for lower magnetic states in small cells. Those phases were picked from lists of known and predicted crystals by earlier calculations and learned potentials' estimates, so one may have been missed. Unmeasured cells that seem to be only the host with a little of the guest weren't counted."], "on HSE06": ["Our DFT code then relaxed the perfect cell and six of the defect's structures in HSE06, on the same lattice but without dispersion forces. The perfect cell's atoms moved by up to 0.03 Å, which gained 0.04 eV, and the defect's structures were given the same moves beforehand. The valence-band top and the gap of 0.84 eV are HSE06's by our DFT code for the crystal's own cell, whose atoms were relaxed likewise, but on a k-mesh and with its symmetry kept. That widened the gap by 0.03 eV.", "At each structure's end our DFT code searched for a lower electronic state, with the net spin free. The atoms were held in that search, so it can miss a state that is lower only once they have moved. For the states that count it found none more than 0.03 eV lower.", "With r²SCAN+rVV10, VASP also relaxed the states that are stable or nearly so in a larger supercell, of 95 atoms whose images lie 14.3 Å apart, and corrected them likewise. That changed their energies by +0.57 eV at +4, +0.33 eV at +3, +0.17 eV at +2, +0.01 eV at +1 and +0.01 eV at 0. In that cell they and the perfect crystal were last relaxed with four k-points in place of one, which by itself changed their energies by up to 0.05 eV. HSE06 wasn't run in that cell, and its energies at those charges are given the same changes. A still larger cell might move a level by up to as much again, either way. Any other charge takes the change of the nearest one that was repeated.", "As the Fermi level rises through the gap, the defect's charge goes from +3 to +2, then +1, then 0. (+3/+2) lies 0.03 eV above the valence-band top and 0.81 eV below the conduction-band bottom. (+2/+1) lies 0.19 eV above the valence-band top and 0.64 eV below the conduction-band bottom. (+1/0) lies 0.49 eV above the valence-band top and 0.35 eV below the conduction-band bottom. No negative state was found to be stable in the gap.", "Counting from the valence-band top, the study from r²SCAN+rVV10's energies, in HSE06's gap of 0.81 eV on r²SCAN's structure, has (+2/+1) at 0.23 eV; (+1/0) at 0.45 eV.", "At a charge of +2, with two unpaired electrons and 39% of the atoms' spin on one Pd, it has 6 Se at 2.69 Å and 2 Bi at 3.22 Å. At a charge of +3, with one unpaired electron and 32% of the atoms' spin on one Pd, it has 6 Se at 2.55 to 2.71 Å. At a charge of +1, with one unpaired electron and 51% of the atoms' spin on one Pd, it has 6 Se at 2.68 to 2.81 Å and 2 Bi at 3.14 Å. At a charge of 0, it has 4 Se at 2.55 to 2.64 Å and 3 Bi at 2.88 to 2.96 Å.", "The defect's own relaxation in HSE06 gained 0.05 eV at +4, 0.04 eV at +3, 0.01 eV at +2, 0.01 eV at +1 and 0.01 eV at 0.", "At a charge of 0 the defect can capture a hole from the valence-band top, which frees 0.49 eV. The atoms then rearrange, by 27.8 amu^½ Å in mass-weighted distance, and give 0.61 eV to phonons, which is more than that, so it gives off no light. Of that relaxation, 0.08 eV is the correction for the cell's size, mostly for the ions' polarisation beyond it. The motion and its forces are only those within the cell. An atom moves by 1.5 Å or more, even to the nearest copy of the final structure. Any error in HSE06's gap passes into these energies. So this capture's relaxation probably includes a step from one well to another, which one pair of parabolas doesn't describe, and no phonon energy, Huang–Rhys factor, barrier or width is given. With the atoms held, the captured hole's level lies near its band as the supercell's own run has that, which needn't be at the edge from which these energies count. So it may be mixed with that band's states, which would weaken the forces, and the phonons' energy, the Huang–Rhys factor and any emission's width aren't settled. This isn't the light of a transition within Pd's own d or f shells, which wasn't calculated. This hybrid's light, as it's calculated here, wasn't checked against measurement.", "Where Pd has a partly filled d or f shell, its levels are less sure, since its starting structures and spins come from semilocal functionals, and a hybrid too can misplace such a shell. No run was made at a negative charge, since the search stops where PBEsol shows no level of the defect's own for more electrons, so such a state isn't ruled out. That near the valence-band top, and at so high a charge, (+3/+2) and (+2/+1) may not lie in the gap at all, given the error of the correction for the cell's size. No sure result came of the search for a distortion that traps an electron at a charge of +4, so a lower state at a charge of +3 may have been missed.", "The charge +2 is stable by only 0.08 eV, which is within this method's error, so it may not be stable at all."], "on DD-RSH-CAM": ["Our DFT code then relaxed the perfect cell and six of the defect's structures in DD-RSH-CAM, on the same lattice but without dispersion forces. The perfect cell's atoms moved by up to 0.01 Å, which gained 0.01 eV, and the defect's structures were given the same moves beforehand. The valence-band top and the gap of 0.75 eV are DD-RSH-CAM's by our DFT code for the crystal's own cell, whose atoms were relaxed likewise, but on a k-mesh and with its symmetry kept. That widened the gap by 0.02 eV. DD-RSH-CAM's share of exact exchange falls from 100% at short range to 6% at long range, which is the inverse of the crystal's electronic permittivity, and is half way between at 0.4 Å.", "At each structure's end our DFT code searched for a lower electronic state, with the net spin free. The atoms were held in that search, so it can miss a state that is lower only once they have moved. For the states that count it found none more than 0.03 eV lower.", "With r²SCAN+rVV10, VASP also relaxed the states that are stable or nearly so in a larger supercell, of 95 atoms whose images lie 14.3 Å apart, and corrected them likewise. That changed their energies by +0.57 eV at +4, +0.33 eV at +3, +0.17 eV at +2, +0.01 eV at +1 and +0.01 eV at 0. In that cell they and the perfect crystal were last relaxed with four k-points in place of one, which by itself changed their energies by up to 0.05 eV. DD-RSH-CAM wasn't run in that cell, and its energies at those charges are given the same changes. A still larger cell might move a level by up to as much again, either way. Any other charge takes the change of the nearest one that was repeated.", "As the Fermi level rises through the gap, the defect's charge goes from +2 to +1, then 0. (+2/+1) lies 0.09 eV above the valence-band top and 0.66 eV below the conduction-band bottom. (+1/0) lies 0.56 eV above the valence-band top and 0.18 eV below the conduction-band bottom. No negative state was found to be stable in the gap.", "Counting from the valence-band top, the study from r²SCAN+rVV10's energies, in HSE06's gap of 0.8 eV, has (+2/+1) at 0.23 eV; (+1/0) at 0.45 eV. That puts (+2/+1) 0.58 eV and (+1/0) 0.35 eV below HSE06's conduction-band bottom.", "At a charge of +2, with two unpaired electrons and 44% of the atoms' spin on one Pd, it has 6 Se at 2.69 Å and 2 Bi at 3.24 Å. At a charge of +1, with one unpaired electron and 59% of the atoms' spin on one Pd, it has 6 Se at 2.69 to 2.82 Å and 2 Bi at 3.15 Å. At a charge of 0, it has 4 Se at 2.55 to 2.64 Å and 3 Bi at 2.89 to 2.96 Å.", "The defect's own relaxation in DD-RSH-CAM gained 0.02 eV at +4, 0.01 eV at +3, 0.01 eV at +2, 0.02 eV at +1 and 0.01 eV at 0.", "At a charge of 0 the defect can capture a hole from the valence-band top, which frees 0.56 eV. The atoms then rearrange, by 27.8 amu^½ Å in mass-weighted distance, and give 0.72 eV to phonons, which is more than that, so it gives off no light. Of that relaxation, 0.08 eV is the correction for the cell's size, mostly for the ions' polarisation beyond it. The motion and its forces are only those within the cell. An atom moves by 1.5 Å or more, even to the nearest copy of the final structure. Any error in DD-RSH-CAM's gap passes into these energies. So this capture's relaxation probably includes a step from one well to another, which one pair of parabolas doesn't describe, and no phonon energy, Huang–Rhys factor, barrier or width is given. This isn't the light of a transition within Pd's own d or f shells, which wasn't calculated. This hybrid's light, as it's calculated here, wasn't checked against measurement.", "Where Pd has a partly filled d or f shell, its levels are less sure, since its starting structures and spins come from semilocal functionals, and a hybrid too can misplace such a shell. No run was made at a negative charge, since the search stops where PBEsol shows no level of the defect's own for more electrons, so such a state isn't ruled out. That near the valence-band top, and at so high a charge, (+2/+1) may not lie in the gap at all, given the error of the correction for the cell's size. No sure result came of the search for a distortion that traps an electron at a charge of +4, so a lower state at a charge of +3 may have been missed."]}, "run_times": ["HSE06 single point, with a search for lower states, in our DFT code, 2 runs (50 to 51 atoms): 304 to 1,036 s each on 8 vCPUs (AMD EPYC, Intel Xeon).", "HSE06 relaxation, with a search for lower states, in our DFT code, 8 runs (50 to 51 atoms): 445 to 1,275 s each on 8 vCPUs (AMD EPYC, Intel Xeon).", "HSE06 band edges of the host in our DFT code, 2 runs (5 atoms): 11 to 29 s each on 16 vCPUs (AMD EPYC, Intel Xeon).", "HSE06 relaxation of the host's own cell in our DFT code (5 atoms): 45 s on 8 vCPUs (Intel Xeon).", "DD-RSH-CAM single point, with a search for lower states, in our DFT code, 2 runs (50 to 51 atoms): 331 to 759 s each on 8 vCPUs (AMD EPYC, Intel Xeon).", "DD-RSH-CAM relaxation, with a search for lower states, in our DFT code, 8 runs (50 to 51 atoms): 327 to 3,011 s each on 8 vCPUs (AMD EPYC, Intel Xeon).", "DD-RSH-CAM band edges of the host in our DFT code, 2 runs (5 atoms): 11 to 12 s each on 16 vCPUs (AMD EPYC).", "DD-RSH-CAM relaxation of the host's own cell in our DFT code (5 atoms): 32 s on 8 vCPUs (AMD EPYC).", "HSE06 single point of a reference in our DFT code (1 atoms): 12 s on 8 vCPUs (AMD EPYC).", "r²SCAN+rVV10 single point, with a search for lower states, in our DFT code, 4 runs (50 to 51 atoms): 55 to 154 s each on 8 vCPUs (AMD EPYC, Intel Xeon).", "r²SCAN+rVV10 single point of a reference in our DFT code (1 atoms): 4 s on 8 vCPUs (AMD EPYC).", "G₀W₀ of the host in our DFT code (5 atoms): 35 s on 16 vCPUs (AMD EPYC).", "G₀W₀ of a doped supercell in our DFT code (51 atoms): 95 s on 16 vCPUs (AMD EPYC)."]}